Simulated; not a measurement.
{"formula": "C11H11IN2O2", "space_group": "P-1", "property": "orbital make-up of the electronic states", "method": {"name": "r²SCAN+rVV10, with Löwdin's projections of the states", "program": "our DFT code", "known_error": "In our tests on 61 crystals, our DFT code and VASP agreed within 0.05 eV on a centre and 1 point on a share nine times in ten, but another choice of orbitals often changes a share by 10 to 60% of itself, and typically moves a centre by 0.1 eV, or by 0.3 for an early metal's d and 0.7 for a metal's p."}, "notes": ["Our DFT code projects the states on free atoms' orbitals, made orthogonal by Löwdin's method, and our own script averages over energy, so counts and shares are approximate.", "A shell's centre is the mean energy of the middle 80% of its filled states, over all its element's atoms, and its marks are the means around their 10% and 90% points. Its count includes its share of the bonds, so a formally empty shell has one too.", "What a shell has below the lowest energy that is counted, as in the 2s bands of N, O and F, is left out, so its count can be short.", "Energies are from the valence-band top, and states are counted down to −12 eV. A shell may have gaps between its marks, so its centre is a mean and needn't be a level. Weight in a distant band can pull a mark far out, and the centre too.", "The shares of the highest filled and the lowest empty state are means over any states that are degenerate with them. Those within 0.3 eV can differ, since a flatter band nearby can outweigh that state.", "The rest of the states lies in shells that aren't named, such as most elements' outer s, or in no orbital, as between the atoms.", "These states are calculated without spin–orbit coupling, which would split I 5p.", "The remaining notes are on the crystal's structure and ground state.", "In a crystal of molecules, the gap in r²SCAN+rVV10 was typically 35 to 45% narrower than by G₀W₀ in our tests."], "structure": {"cell": {"a": 7.917, "b": 7.768, "c": 10.94, "alpha": 90, "beta": 77.79, "gamma": 57.87}, "sites": [["C", "2i", 0.1378, 0.0815, 0.1636], ["C", "2i", 0.1669, 0.9339, 0.2568], ["C", "2i", 0.2154, 0.7284, 0.219], ["C", "2i", 0.215, 0.4768, 0.0698], ["C", "2i", 0.2373, 0.6547, 0.0885], ["C", "2i", 0.2425, 0.323, 0.4714], ["C", "2i", 0.2557, 0.4901, 0.4992], ["C", "2i", 0.2651, 0.1882, 0.5588], ["C", "2i", 0.2927, 0.5209, 0.6138], ["C", "2i", 0.3023, 0.2191, 0.6732], ["C", "2i", 0.3173, 0.3845, 0.701], ["H", "2i", 0.0296, 0.0971, 0.11], ["H", "2i", 0.0832, 0.2287, 0.2151], ["H", "2i", 0.0999, 0.4816, 0.147], ["H", "2i", 0.2023, 0.7737, 0.4436], ["H", "2i", 0.1746, 0.4786, 0.9806], ["H", "2i", 0.2109, 0.3009, 0.3833], ["H", "2i", 0.2836, 0.027, 0.0948], ["H", "2i", 0.2511, 0.0612, 0.5372], ["H", "2i", 0.3028, 0.6513, 0.6351], ["H", "2i", 0.3476, 0.4096, 0.7892], ["H", "2i", 0.3621, 0.3335, 0.0658], ["O", "2i", 0.143, 0.9892, 0.3691], ["O", "2i", 0.2738, 0.7331, -0.0022], ["N", "2i", 0.2302, 0.6323, 0.4153], ["N", "2i", 0.2356, 0.5937, 0.299], ["I", "2i", 0.3251, 0.0158, 0.8045]], "relaxed_in": "r²SCAN+rVV10", "starting_structure": "a measured one from the Crystallography Open Database"}, "values": {"filled_shells": {"C 2p": {"electrons_per_atom": 2.7, "centre_eV": -5.19, "lower_mark_eV": -9.2, "upper_mark_eV": -1.5}, "H 1s": {"electrons_per_atom": 0.6, "centre_eV": -5.64, "lower_mark_eV": -9.7, "upper_mark_eV": -3.5}, "O 2p": {"electrons_per_atom": 4.6, "centre_eV": -3.71, "lower_mark_eV": -7.2, "upper_mark_eV": -0.6}, "N 2p": {"electrons_per_atom": 3.1, "centre_eV": -5.52, "lower_mark_eV": -10.0, "upper_mark_eV": -1.1}, "I 5p": {"electrons_per_atom": 4.9, "centre_eV": -1.85, "lower_mark_eV": -4.5, "upper_mark_eV": -0.8}}, "shares_within_0.3_eV_of_the_valence_band_top_percent": {"C 2p": 53, "I 5p": 26, "N 2p": 13, "O 2p": 7, "the rest": 1}, "shares_within_0.3_eV_of_the_conduction_band_bottom_percent": {"N 2p": 41, "C 2p": 38, "O 2p": 14, "H 1s": 2, "I 5p": 1, "the rest": 3}, "shares_of_the_highest_filled_state_percent": {"C 2p": 51, "I 5p": 27, "N 2p": 13, "O 2p": 7, "H 1s": 1, "the rest": 1}, "shares_of_the_lowest_empty_state_percent": {"N 2p": 40, "C 2p": 39, "O 2p": 14, "H 1s": 3, "I 5p": 1, "the rest": 3}}, "ground_state": {"method": "r²SCAN+rVV10", "program": "our DFT code", "energy_above_hull_meV_per_atom": 292, "magnetic_order": "none"}, "notes_on_the_results": {"notes": ["The remaining notes are on the crystal's structure and ground state.", "Its volume ends 10% smaller than in the measured structure from which it began. The calculation leaves out thermal and zero-point expansion."]}, "run_times": {"this_property": ["Our DFT code, r²SCAN+rVV10 single point with density of states (54 atoms, 48 k-points, 432-point k-mesh for the density of states): 2.3 min on 16 vCPUs (AMD EPYC)."]}}